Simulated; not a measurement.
{"formula": "Tl2MoO4", "space_group": "C2", "property": "elastic stiffness", "method": {"name": "r²SCAN, from the stresses under strains of about 1% with the atoms relaxed, at 0 K", "program": "dft", "known_error": "In our tests of r²SCAN on semiconductors and insulators without moments, the bulk modulus was typically 6% from the measured one (167 crystals), and the shear modulus 4%, mostly too high (57)."}, "notes": ["The constants are the independent ones, in Voigt's notation, with x along a and y in the plane of a and b.", "The first three moduli are a polycrystal's, as Hill's means of Reuss's and Voigt's bounds, and they give the sound speeds and the Debye temperature. The hydrostatic bulk modulus is a single crystal's, in the limit of zero pressure. The minimum conductivity is Cahill's estimate of what vibrations alone would carry in the same solid fully disordered, at high temperature, and isn't the crystal's.", "An elastically stable crystal can still have unstable vibrations.", "The values leave out spin–orbit coupling.", "The remaining notes are on the crystal's structure and ground state.", "In a wide-gap oxide of Ti, V, Nb, Ta, Mo or W, the gap in r²SCAN is typically 0 to 15% below the measured edge of absorption, by our tests.", "With spin–orbit coupling a gap in r²SCAN is usually too narrow, so it needn't be nearer the real one than the gap without."], "values": {"bulk_modulus_GPa": 22.6, "shear_modulus_GPa": 10.4, "young_modulus_GPa": 27.1, "poisson_ratio": 0.3, "elastically_stable": true, "elastic_constants_GPa": {"C11": 36.9, "C12": 18.7, "C13": 14.2, "C22": 37.3, "C23": 12.1, "C33": 40.9, "C44": 10.9, "C55": 10.5, "C66": 8.7, "C15": -1.3, "C25": -1.0, "C35": -3.4, "C46": -1.9}, "density_g_per_cm3": 6.91, "hydrostatic_bulk_modulus_GPa": 22.4, "bulk_modulus_bounds_GPa": [22.4, 22.8], "shear_modulus_bounds_GPa": [10.2, 10.7], "universal_anisotropy_index": 0.27, "bulk_over_shear_modulus": 2.17, "young_moduli_along_x_y_z_GPa": [25.7, 27.1, 33.8], "linear_compressibilities_along_x_y_z_per_TPa": [13.6, 15.0, 16.0], "longitudinal_sound_speed_km_per_s": 2.3, "transverse_sound_speed_km_per_s": 1.23, "mean_sound_speed_km_per_s": 1.37, "debye_temperature_K": 152, "minimum_lattice_thermal_conductivity_W_per_m_K": 0.37}, "structure": {"cell": {"a": 10.454, "b": 6.498, "c": 8.046, "beta": 91.41}, "sites": [["Tl", "2a", 0, 0, 0], ["Tl", "2b", 0, 0.0422, 0.5], ["Tl", "4c", 0.164, 0.4974, 0.8183], ["Mo", "4c", 0.1609, 0.5194, 0.3075], ["O", "4c", 0.0506, 0.7259, 0.3024], ["O", "4c", 0.0841, 0.3151, 0.1973], ["O", "4c", 0.1981, 0.4369, 0.5125], ["O", "4c", 0.1973, 0.0928, 0.7943]], "relaxed_in": "r²SCAN", "starting_structure": "a calculated one from the Materials Project"}, "ground_state": {"method": "r²SCAN", "program": "dft", "energy_above_hull_meV_per_atom": 0, "magnetic_order": "none"}, "run_times": {"this_property": ["r²SCAN relaxation in a fixed cell for the elastic constants, 9 runs (14 atoms, 72 k-points): from 8 s (1 step) to 34 s (7 steps) on 16 vCPUs (AMD EPYC), summing to 3.2 min."]}}